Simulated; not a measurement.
{"material": "amorphous SiO₂/largely crystalline HfO₂ with an oxide layer of 75% Pa and 25% Eu", "family": "dipole layers between amorphous silica and largely crystalline hafnia", "design": {"dopant": "Pa", "codopant": "Eu", "share": 25}, "added_cations_1e14_per_cm2": {"Eu": 1.81, "Pa": 5.44}, "method": "Learned potentials made this structure. NEP89 quenched the two films, and PET-MAD relaxed them, and then, with every mass set to 25 u, melted the middle of the stack at 5000 K, held it at 3200 K for 4.5 ps, cooled it to 1400 K in 9 ps and then to 100 K, and relaxed it. r²SCAN in VASP at 420 eV (PAW, Γ point, dipole correction) then relaxed it for up to 12 steps, towards 0.12 eV/Å. Atoms tagged 0 stayed where the potentials put them, and those tagged 2 moved as one body. A threshold shift is the vacuum step of a blank, which is the same stack with a layer of HfO₂, less this stack's. The learned potential is poor for open 4f shells, so it melted Y in place of Eu, and only the DFT relaxation tells the two apart. There Eu is trivalent, with its 4f electrons held in the core, so their levels are left out of the gap. Our DFT code has no PAW file of Eu, Gd or Yb with 4f in the core, so VASP calculated these cells. The undoped ones are our DFT code's.", "check_against_measurements": "This method missed its check: for six elements, differences between mean shifts were 0.32 V off, where 0.25 was allowed and predicting no change gives 0.44. That supports a large change's direction, and not its size. The other quantities are unchecked. No measured shift was compared for Eu. No measured shift was compared for Pa.", "limits": "There is no silicon channel, gate metal or fixed charge, and the layer was put at the interface by hand. The potentials have no explicit long-range electrostatics. PET-MAD's energies favour large dipoles more than r²SCAN's do, so it probably exaggerates differences between layers. The slab's free faces can set its gap. The melt's height is fixed by an assumed volume for each oxide, which the added thickness mostly repeats.", "note": "This is one small glass. Its step scatters from glass to glass by 0.6 to 1.2 V, depending on the layer, so only the mean of many is a prediction. A state's shares are of its weight inside VASP's PAW spheres, and another division would give other shares.", "zero_of_the_shifts": "The blank only adds HfO₂ to HfO₂, which should shift nothing, yet its vacuum step lies 0.26 ± 0.05 V from that of the stack with no layer, for an unknown cause. So the zero of these shifts is unsure by about that much, and those from the blank were mostly more negative than the measured ones.", "threshold_shift_of_all_cells_V": {"mean": -0.34, "standard_error": 0.055, "cells": 128, "mean_from_the_stack_with_no_layer": -0.075}, "r2SCAN": {"vacuum_step_hafnia_less_silica_eV": -1.701, "slab_gap_eV": 2.464, "highest_filled_state_shares": {"O": 0.93, "Si": 0.0, "Hf": 0.04, "Eu": 0.0, "Pa": 0.03}, "lowest_empty_state_shares": {"O": 0.02, "Si": 0.0, "Hf": 0.01, "Eu": 0.0, "Pa": 0.97}, "threshold_shift_V": 0.674, "largest_force_left_eV_per_angstrom": 0.331, "dopants": {"Eu": {"effective_coordination_number": 5.64, "oxygen_bond_angstrom": 2.353, "share_of_its_oxygens_on_Si": 0.21, "share_of_its_oxygens_on_Hf": 0.71}, "Pa": {"effective_coordination_number": 5.3, "oxygen_bond_angstrom": 2.188, "share_of_its_oxygens_on_Si": 0.17, "share_of_its_oxygens_on_Hf": 0.83}}, "Si_O_Si_bridges": 43, "oxygens_on_one_Si": 10, "O_O_bonds": 0}, "structure_from_the_learned_potentials": {"cell_angstrom": [10.5, 10.5, 30.0], "elements": "O Si O Si O O O O O O Si O Si O O O O Si O Si O O O Si O O Si O O O O Si Si Si O O Si O Si O O O O O O O Si Si Si O Si O Si Si O Si O O O O Si O Si Si O O O O O O Si O O Hf O O O O O O O Hf O O Hf O O Hf Hf Hf Hf O O O O O Hf O O O O O Hf O Hf Hf Hf O Hf O Hf Hf O O O Hf O Hf Hf O O O O Hf O O O O O O Hf O O Hf O O Hf O O Hf Hf O O O O Eu O O O O Pa O O O O Pa O O O O Pa O Pa O O Eu Pa O O Pa", "tags": "10001100010110110101101110011001111100011100111000100111100001000000010011211212221112221112221121211221212112211211211221221222211222112112221111111111111111111111111111", "positions_angstrom": [[1.656, 3.567, 9.924], [8.499, 0.38, 6.574], [6.005, 5.307, 8.166], [9.253, 5.872, 7.109], [7.005, 9.277, 11.767], [6.738, 3.552, 10.236], [2.183, 1.842, 8.355], [8.112, 10.235, 8.017], [0.698, 2.908, 6.435], [6.316, 8.92, 9.334], [9.8, 2.844, 7.282], [7.496, 6.833, 10.515], [1.014, 2.149, 9.49], [5.594, 0.103, 7.548], [3.48, 3.166, 12.0], [8.685, 2.31, 11.304], [1.512, 9.627, 8.024], [3.771, 8.601, 11.318], [10.091, 1.973, 8.618], [9.069, 6.817, 10.0], [4.266, 4.254, 9.741], [7.318, 10.379, 5.562], [6.788, 1.036, 9.787], [2.997, 4.07, 10.765], [2.907, 8.512, 9.947], [7.854, 5.862, 6.277], [1.434, 7.113, 6.26], [10.405, 9.092, 13.276], [2.747, 8.402, 12.507], [1.994, 0.681, 5.994], [9.397, 4.352, 7.648], [10.132, 2.343, 12.054], [6.5, 8.104, 10.713], [0.596, 5.302, 11.618], [5.132, 0.242, 16.699], [4.54, 10.061, 11.559], [5.011, 2.874, 6.359], [5.503, 6.865, 6.059], [4.252, 7.87, 6.067], [9.657, 8.05, 10.902], [0.83, 2.609, 20.585], [0.615, 1.522, 10.975], [9.069, 6.907, 8.373], [4.816, 9.271, 5.351], [9.989, 5.54, 10.406], [2.206, 5.425, 11.313], [5.939, 10.355, 12.372], [2.5, 8.381, 8.415], [2.096, 2.129, 6.75], [8.59, 2.023, 6.552], [1.385, 4.018, 19.937], [5.71, 4.23, 5.778], [5.738, 3.947, 9.043], [9.82, 7.787, 12.522], [3.31, 0.15, 14.326], [7.177, 2.132, 10.877], [4.857, 8.233, 17.143], [1.685, 7.072, 7.88], [0.053, 6.23, 6.141], [9.991, 10.393, 6.268], [1.025, 9.971, 6.494], [6.286, 1.513, 12.137], [6.66, 10.376, 8.73], [6.28, 5.552, 6.566], [3.852, 8.416, 7.534], [5.303, 1.534, 5.477], [3.381, 3.003, 6.325], [5.571, 2.79, 7.904], [1.128, 8.597, 5.665], [2.994, 5.503, 16.744], [5.718, 0.02, 5.925], [2.946, 6.941, 5.574], [1.444, 10.406, 20.95], [9.47, 1.676, 20.617], [6.405, 9.236, 22.829], [5.93, 1.399, 18.78], [9.271, 5.899, 18.476], [6.403, 3.989, 22.83], [8.159, 7.767, 20.416], [8.156, 3.663, 24.641], [8.155, 8.914, 24.642], [4.653, 5.103, 23.124], [5.069, 5.129, 20.954], [2.805, 8.282, 15.358], [0.725, 0.381, 17.408], [9.904, 9.237, 22.826], [1.162, 1.221, 24.589], [8.154, 10.352, 23.116], [4.633, 9.354, 15.258], [1.865, 9.386, 14.01], [9.65, 6.325, 20.363], [9.907, 1.262, 22.635], [4.656, 1.221, 24.588], [2.901, 3.99, 22.831], [2.928, 3.586, 19.789], [5.878, 4.612, 13.376], [4.656, 10.351, 23.117], [2.308, 1.508, 18.29], [1.152, 3.661, 24.649], [6.414, 5.744, 18.737], [0.183, 3.859, 12.248], [6.404, 6.513, 22.639], [2.904, 7.767, 24.22], [10.006, 9.022, 17.574], [2.904, 2.514, 24.216], [4.688, 6.331, 17.687], [9.905, 2.516, 24.217], [8.038, 5.312, 21.046], [7.866, 5.304, 17.205], [1.15, 8.914, 24.643], [1.154, 5.101, 23.123], [5.74, 2.237, 16.855], [4.608, 2.138, 21.016], [2.907, 1.267, 22.629], [0.272, 8.042, 20.022], [5.428, 9.798, 18.533], [4.65, 3.661, 24.644], [6.4, 6.709, 20.565], [8.988, 9.303, 19.356], [9.907, 3.986, 22.83], [8.147, 1.224, 24.586], [7.96, 2.806, 20.358], [1.16, 6.473, 24.593], [1.153, 10.353, 23.116], [8.45, 10.481, 20.964], [2.909, 6.517, 22.636], [2.903, 9.241, 22.834], [9.904, 6.513, 22.639], [8.156, 6.473, 24.594], [5.473, 7.697, 14.371], [2.793, 1.503, 20.423], [6.402, 1.263, 22.63], [4.656, 8.91, 24.642], [6.405, 7.765, 24.221], [10.493, 7.303, 15.513], [7.821, 7.155, 16.107], [9.905, 7.769, 24.218], [0.686, 10.065, 15.583], [7.54, 3.254, 17.39], [6.402, 2.516, 24.214], [8.156, 5.103, 23.121], [4.654, 6.47, 24.598], [4.744, 3.67, 18.008], [2.859, 6.928, 18.878], [0.335, 2.228, 16.462], [1.574, 7.466, 16.946], [0.923, 5.242, 20.887], [8.535, 4.581, 15.333], [2.007, 9.355, 18.159], [9.874, 0.728, 18.899], [2.584, 3.442, 17.235], [0.289, 6.489, 12.681], [3.902, 10.283, 20.013], [6.702, 2.336, 15.051], [5.906, 10.306, 13.957], [6.784, 6.153, 14.305], [7.307, 9.404, 18.39], [9.847, 1.8, 13.546], [3.953, 2.726, 15.736], [8.525, 0.324, 15.834], [9.192, 8.809, 15.475], [0.945, 4.259, 18.399], [2.425, 8.558, 20.089], [5.046, 7.556, 11.209], [5.87, 5.484, 16.258], [4.817, 2.7, 13.592], [8.848, 2.41, 15.443], [8.448, 7.475, 13.366], [5.12, 8.02, 19.794], [5.915, 3.283, 20.021]]}, "structure_after_r2SCAN": {"cell_angstrom": [10.5, 10.5, 30.0], "elements": "O Si O Si O O O O O O Si O Si O O O O Si O Si O O O Si O O Si O O O O Si Si Si O O Si O Si O O O O O O O Si Si Si O Si O Si Si O Si O O O O Si O Si Si O O O O O O Si O O Hf O O O O O O O Hf O O Hf O O Hf Hf Hf Hf O O O O O Hf O O O O O Hf O Hf Hf Hf O Hf O Hf Hf O O O Hf O Hf Hf O O O O Hf O O O O O O Hf O O Hf O O Hf O O Hf Hf O O O O Eu O O O O Pa O O O O Pa O O O O Pa O Pa O O Eu Pa O O Pa", "tags": "10001100010110110101101110011001111100011100111000100111100001000000010011211212221112221112221121211221212112211211211221221222211222112112221111111111111111111111111111", "positions_angstrom": [[1.67, 3.581, 9.914], [8.499, 0.38, 6.574], [6.005, 5.307, 8.166], [9.253, 5.872, 7.109], [6.949, 9.299, 11.802], [6.749, 3.544, 10.225], [2.183, 1.842, 8.355], [8.112, 10.235, 8.017], [0.698, 2.908, 6.435], [6.318, 8.929, 9.349], [9.8, 2.844, 7.282], [7.543, 6.892, 10.562], [1.018, 2.161, 9.482], [5.594, 0.103, 7.548], [3.495, 3.23, 12.023], [8.697, 2.364, 11.36], [1.512, 9.627, 8.024], [3.745, 8.537, 11.356], [10.091, 1.973, 8.618], [9.094, 6.871, 9.989], [4.276, 4.255, 9.734], [7.318, 10.379, 5.562], [6.854, 1.037, 9.77], [3.012, 4.089, 10.752], [2.887, 8.488, 9.971], [7.854, 5.862, 6.277], [1.434, 7.113, 6.26], [10.596, 9.154, 13.235], [2.816, 8.193, 12.597], [1.994, 0.681, 5.994], [9.397, 4.352, 7.648], [10.175, 2.404, 12.054], [6.487, 8.124, 10.727], [0.641, 5.354, 11.568], [5.316, 0.331, 16.738], [4.469, 10.023, 11.606], [5.011, 2.874, 6.359], [5.503, 6.865, 6.059], [4.252, 7.87, 6.067], [9.716, 8.133, 10.842], [0.993, 2.752, 20.447], [0.616, 1.563, 10.975], [9.069, 6.907, 8.373], [4.816, 9.271, 5.351], [10.011, 5.594, 10.39], [2.24, 5.473, 11.244], [5.866, 10.375, 12.391], [2.5, 8.381, 8.415], [2.096, 2.129, 6.75], [8.59, 2.023, 6.552], [1.523, 4.177, 19.799], [5.71, 4.23, 5.778], [5.738, 3.947, 9.043], [9.936, 7.905, 12.455], [3.268, -0.221, 14.485], [7.215, 2.13, 10.859], [5.216, 8.346, 17.275], [1.685, 7.072, 7.88], [0.053, 6.23, 6.141], [9.991, 10.393, 6.268], [1.025, 9.971, 6.494], [6.27, 1.512, 12.078], [6.66, 10.376, 8.73], [6.28, 5.552, 6.566], [3.852, 8.416, 7.534], [5.303, 1.534, 5.477], [3.381, 3.003, 6.325], [5.571, 2.79, 7.904], [1.128, 8.597, 5.665], [3.143, 5.444, 16.734], [5.718, 0.02, 5.925], [2.946, 6.941, 5.574], [1.605, 10.543, 20.867], [9.697, 1.733, 20.514], [6.582, 9.356, 22.719], [6.22, 1.526, 18.772], [9.48, 6.128, 18.369], [6.579, 4.109, 22.72], [8.378, 7.873, 20.388], [8.332, 3.783, 24.531], [8.331, 9.034, 24.532], [4.829, 5.223, 23.014], [5.268, 5.274, 20.864], [3.047, 8.027, 15.764], [0.933, 0.44, 17.311], [10.08, 9.357, 22.715], [1.338, 1.341, 24.478], [8.33, 10.472, 23.005], [4.748, 9.347, 15.39], [1.961, 8.854, 14.266], [9.818, 6.431, 20.318], [10.083, 1.382, 22.524], [4.832, 1.341, 24.478], [3.078, 4.11, 22.721], [3.048, 3.705, 19.587], [6.097, 4.69, 13.344], [4.832, 10.471, 23.006], [2.512, 1.537, 18.218], [1.328, 3.781, 24.539], [6.523, 5.972, 18.648], [0.225, 3.928, 12.229], [6.581, 6.633, 22.529], [3.08, 7.887, 24.11], [10.161, 9.015, 17.467], [3.08, 2.634, 24.106], [4.811, 6.42, 17.505], [10.081, 2.636, 24.106], [8.188, 5.409, 20.921], [8.005, 5.496, 17.178], [1.326, 9.034, 24.533], [1.33, 5.221, 23.013], [5.958, 2.302, 16.834], [4.764, 2.376, 20.878], [3.083, 1.387, 22.518], [0.53, 8.058, 19.878], [5.706, 9.955, 18.567], [4.826, 3.781, 24.534], [6.564, 6.892, 20.493], [9.222, 9.373, 19.304], [10.084, 4.106, 22.72], [8.323, 1.344, 24.476], [8.216, 2.893, 20.316], [1.337, 6.593, 24.482], [1.329, 10.473, 23.005], [8.662, 10.56, 20.875], [3.085, 6.637, 22.526], [3.079, 9.361, 22.724], [10.08, 6.633, 22.529], [8.332, 6.593, 24.484], [5.676, 7.804, 14.412], [2.968, 1.671, 20.342], [6.579, 1.383, 22.52], [4.832, 9.03, 24.532], [6.581, 7.885, 24.11], [10.896, 7.583, 15.324], [8.121, 7.303, 16.002], [10.081, 7.889, 24.108], [0.814, 10.136, 15.496], [7.764, 3.458, 17.403], [6.578, 2.636, 24.104], [8.332, 5.223, 23.011], [4.831, 6.59, 24.488], [4.985, 3.724, 17.972], [3.209, 7.056, 18.866], [0.754, 2.372, 16.451], [1.428, 7.204, 17.268], [1.095, 5.352, 20.816], [8.699, 4.764, 15.326], [2.131, 9.398, 18.177], [10.12, 0.755, 18.819], [2.738, 3.435, 17.167], [0.343, 6.562, 12.619], [4.044, 10.487, 19.915], [6.982, 2.412, 15.088], [5.82, 10.465, 13.98], [6.981, 6.269, 14.213], [7.565, 9.513, 18.356], [9.928, 1.922, 13.58], [4.211, 2.729, 15.727], [8.941, 0.624, 16.066], [9.386, 8.986, 15.419], [1.098, 4.542, 18.284], [2.709, 8.714, 20.061], [5.053, 7.533, 11.206], [6.104, 5.639, 16.158], [4.983, 2.797, 13.561], [9.087, 2.61, 15.49], [8.583, 7.663, 13.358], [5.338, 8.352, 20.006], [6.186, 3.442, 19.959]]}, "run_times": ["melt and quench of 2 cells with the learned potential PET-MAD, 64 runs (170 atoms): 2,748 to 5,863 s each on 4 vCPUs (AMD EPYC, Intel Xeon).", "r²SCAN relaxation in VASP, 128 runs (170 atoms): 1,240 to 6,112 s each on 16 vCPUs (AMD EPYC, Intel Xeon).", "HSE06 single point in VASP, 4 runs (170 atoms): 1,778 to 3,280 s each on 16 vCPUs (AMD EPYC)."]}